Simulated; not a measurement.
{"formula": "RbNbB2O6", "space_group": "Pmn2_1", "property": "Seebeck coefficient against doping and temperature", "of": {"carriers": "holes"}, "method": {"name": "Boltzmann equation at a constant relaxation time, on HSE06's bands with spin–orbit coupling, as our own script fitted them to its levels and r²SCAN's", "program": "The DFT code and BoltzTraP2 26.3.1", "known_error": "In our only tests with gaps over 1 eV in r²SCAN, on three oxides and TiCoSb, whose gaps reach 2.2 eV, it fell short of all 14 measured coefficients, typically by a third. Our checks add no k-points between the lines that a note describes, so a value can occasionally be off by several times what they show, above all where many bands cross near an edge, as in a supercell."}, "notes": ["Each mass is that of one parabolic band with as many holes and the same conductivity or Seebeck coefficient.", "The values without an axis are for grains of all orientations side by side.", "While one sign of carrier conducts, the coefficient depends on how the relaxation time changes with energy, and not on its length. The second set of values has scattering in proportion to the density of states, which in doped crystals missed measurements by more, nearly always falling short, and sometimes had the wrong sign.", "Doping only moves the Fermi level in the static crystal's bands, which is crude at 10²¹ per cm³. Phonon drag and polarons are left out, and whether the crystal can be so doped or so heated isn't calculated.", "The remaining notes are on the crystal's structure and ground state.", "In a wide-gap oxide of Ti, V, Nb, Ta, Mo or W, the gap in r²SCAN is typically 0 to 15% below the measured edge of absorption, by our tests."], "caution": "Some of these results are doubtful; see the notes after them.", "structure": {"cell": {"a": 7.482, "b": 3.971, "c": 9.471}, "sites": [["Rb", "2a", 0, 0.0467, 0], ["Nb", "2a", 0, 0.3229, 0.3962], ["B", "4b", 0.1652, 0.5172, 0.6837], ["O", "2a", 0, 0.5483, 0.7515], ["O", "2a", 0, 0.8714, 0.3972], ["O", "4b", 0.1811, 0.3862, 0.5525], ["O", "4b", 0.1906, 0.368, 0.2555]], "relaxed_in": "r²SCAN", "starting_structure": "a calculated one from the Materials Cloud three-dimensional crystals database, as copied in the data set Massive Atomic Diversity"}, "values": {"net_doping_per_cm3": [1e+18, 1e+19, 1e+20, 1e+21], "seebeck_coefficient_microvolt_per_K": {"300 K": [708, 510, 312, 116], "600 K": [763, 565, 366, 167], "900 K": [792, 594, 395, 196]}, "seebeck_coefficient_with_scattering_by_density_of_states_microvolt_per_K": {"300 K": [683, 485, 292, 109], "600 K": [749, 550, 352, 154], "900 K": [774, 575, 376, 175]}, "seebeck_coefficient_by_axis_microvolt_per_K": {"a": {"300 K": [708, 509, 311, 115], "600 K": [762, 564, 365, 166], "900 K": [790, 591, 393, 193]}, "b": {"300 K": [708, 510, 312, 118], "600 K": [766, 567, 369, 170], "900 K": [796, 597, 399, 200]}, "c": {"300 K": [708, 510, 312, 115], "600 K": [762, 564, 365, 166], "900 K": [790, 592, 393, 194]}}, "conductivity_over_relaxation_time_1e18_per_ohm_m_s": {"300 K": [0.013, 0.13, 1.3, 13], "600 K": [0.012, 0.12, 1.2, 12], "900 K": [0.011, 0.11, 1.1, 11]}, "conductivity_over_relaxation_time_by_axis_1e18_per_ohm_m_s": {"a": {"300 K": [0.0095, 0.095, 0.95, 9.4], "600 K": [0.0091, 0.091, 0.91, 8.8], "900 K": [0.0081, 0.081, 0.81, 7.7]}, "b": {"300 K": [0.014, 0.14, 1.4, 14], "600 K": [0.014, 0.14, 1.4, 14], "900 K": [0.013, 0.13, 1.3, 12]}, "c": {"300 K": [0.015, 0.15, 1.5, 15], "600 K": [0.014, 0.14, 1.4, 14], "900 K": [0.013, 0.13, 1.3, 12]}}, "fermi_level_below_the_valence_band_top_eV": {"300 K": [-0.14, -0.09, -0.02, 0.06], "600 K": [-0.34, -0.22, -0.1, 0.04], "900 K": [-0.56, -0.38, -0.2, 0.0]}, "conductivity_mass_in_electron_masses": {"300 K": [2.2, 2.2, 2.2, 2.2], "600 K": [2.3, 2.3, 2.3, 2.3], "900 K": [2.5, 2.5, 2.5, 2.6]}, "seebeck_mass_in_electron_masses": {"300 K": [5.3, 5.3, 5.2, 4.3], "600 K": [4.0, 4.0, 4.0, 3.6], "900 K": [3.4, 3.4, 3.3, 3.1]}, "highest_power_factor_over_relaxation_time_1e10_W_per_m_K2_s": {"300 K": 20, "600 K": 34, "900 K": 41}, "doping_at_that_power_factor_per_cm3": {"300 K": 5e+20, "600 K": 9e+20, "900 K": 1e+21}, "seebeck_coefficient_at_that_power_factor_microvolt_per_K": {"300 K": 170, "600 K": 177, "900 K": 196}, "gap_of_these_bands_eV": 4.83}, "ground_state": {"method": "r²SCAN", "program": "dft", "energy_above_hull_meV_per_atom": 0, "magnetic_order": "none"}, "notes_on_the_results": {"notes": ["The bands are r²SCAN's, corrected by a fit to HSE06's own levels at 51 k-points. Near the edges the fit misses a point that is left out of it by about 6 meV, on average.", "The bands have a gap of 4.83 eV, against a gap of 3.82 eV in r²SCAN with spin–orbit coupling.", "Within 0.3 eV of their top, the valence bands have maxima at the zone-boundary point k = (0, 0.5, 0) (one valley), at the zone-boundary point k = (0.5, 0.5, 0.5) (one valley, 0.02 eV lower), at the zone-boundary point k = (0, 0.5, 0) (one valley, 0.03 eV lower), at a point near k = (0.42, 0.5, 0) (2 valleys, in one spin–orbit branch, 0.27 eV lower) and further off at other points. Here k is in the reciprocal axes of the conventional cell. Valleys with a barrier of under 15 meV between them count as one. Where the coupling parts the spins, a valley that is named for a point may lie beside it. Where two bands cross, the interpolation can make the crossing look like a valley.", "The sums count the calculated bands' states within 1.2 eV of the band edges, with BoltzTraP2's limit on the Fermi function's argument (fd._FD_XMAX) set to 60. For the second set, our script finds the mean squared velocity at each energy in bins of 0.005 meV, on up to eight randomly shifted k-meshes.", "BoltzTraP2 interpolated the bands from 590 k-points that symmetry leaves distinct, and misses further points near the edges by about 1 meV. The crystal's lattice planes lie up to 9.5 Å apart, so each k-point near a band edge was put on a line of 12 across the zone, at right angles to those planes. As a check, the sums were repeated with lines of half as many, and with a Fourier series that is smoother from one line to the next, each time with other random shifts. That changes the given tables of Seebeck coefficients and conductivities by 4% or less, with a coefficient's size taken as at least 86 μV/K and at most 500.", "The highest power factor is sought among the dopings of 10¹⁷ to 10²¹ per cm³ that give the coefficient the carriers' own sign, and leave the Fermi level within 0.5 eV of the gap. At 900 K it is still rising at one of those limits."]}, "run_times": {"this_property": ["r²SCAN+SOC single point with band energies, 7 runs (20 atoms, 36 k-points): from 11 s (bands at 9 k-points) to 42 s (bands at 73 k-points) on 16 vCPUs, summing to 3.0 min.", "Gaussian-process model of a hybrid's correction to the bands, 4 runs: 1 to 3 s each on 4 vCPUs (AMD EPYC), summing to 8 s.", "HSE06+SOC single point with band energies, 3 runs (20 atoms, 20 k-points, light settings): from 2.3 min (bands at 12 k-points) to 3.5 min (bands at 18 k-points) on 16 vCPUs (AMD EPYC), summing to 8.8 min.", "r²SCAN+SOC single point with band energies, 4 runs (20 atoms, 36 k-points): from 1.7 min to 3.3 min (both of those: bands at 93 k-points) on 16 vCPUs (Intel Xeon), summing to 10 min.", "BoltzTraP2, band interpolation and Boltzmann transport, 3 runs (20 atoms, 34 bands): from 46 s to 59 s (both of those: 590 irreducible k-points) on 4 vCPUs (AMD EPYC), summing to 2.6 min.", "BoltzTraP2, band interpolation and search for valleys (20 atoms, 34 bands, 223 irreducible k-points): 4 s on 4 vCPUs (AMD EPYC).", "Together these used 6.1 vCPU-hours."]}}